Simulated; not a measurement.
{"formula": "Ca2Rh3IrGa4", "space_group": "P-4m2", "property": "Bader charges", "method": {"name": "r²SCAN, with Bader's analysis of the density", "program": "our DFT code", "known_error": "In our tests on over 100 crystals, our DFT code's and VASP's mean charges of an element differed by 0.01 e in the median, and by about 0.3 e at most, in perchlorates, where our DFT code's match a calculation with all the electrons."}, "notes": ["Sites are numbered by element in the order of the structure's list, and are given only where an element's atoms differ by 0.05 e or more.", "A Bader charge is not an oxidation state: in a salt it's usually smaller, and in an alloy it also counts how the atoms share the space.", "Our own script averages the atoms' charges, and gives any maximum of the density on a bond between two like atoms of a non-metal or metalloid to those atoms.", "Electrons between the atoms, as in an electride, count as an atom's unless the density has a maximum there.", "The values leave out spin–orbit coupling."], "structure": {"cell": {"a": 4.286, "c": 9.846}, "sites": [["Ca", "2g", 0, 0.5, 0.2355], ["Rh", "1a", 0, 0, 0], ["Rh", "2g", 0, 0.5, 0.6241], ["Ir", "1b", 0.5, 0.5, 0], ["Ga", "1c", 0.5, 0.5, 0.5], ["Ga", "1d", 0, 0, 0.5], ["Ga", "2g", 0, 0.5, 0.8748]], "relaxed_in": "r²SCAN", "starting_structure": "a calculated one from the Alexandria database"}, "values": {"mean_charges_e": {"Ca": 1.45, "Rh": -1.0, "Ir": -1.16, "Ga": 0.32}, "charges_of_unlike_sites_e": {"Rh1": -0.74, "Rh2": -1.13}, "mean_basin_volumes_Å3": {"Ca": 13.5, "Rh": 22.9, "Ir": 23.6, "Ga": 15.4}}, "ground_state": {"method": "r²SCAN", "program": "our DFT code", "energy_above_hull_meV_per_atom": 16, "magnetic_order": "none"}, "run_times": {"this_property": ["Our DFT code, r²SCAN single point with Bader charges (10 atoms, 486 k-points): 38 s on 4 vCPUs (AMD EPYC)."]}}